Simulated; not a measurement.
{"formula": "BaZn2O3", "space_group": "Immm", "property": "point defect", "of": {"defect": "Zn on Ba's site"}, "method": {"name": "r²SCAN supercell at one k-point, searched from several starting structures in PBEsol, corrected for its size, and set against HSE06's band edges", "program": "VASP 6.6.1, with our DFT code for the band edges and the permittivity, and pydefect 0.10.1 for the correction", "known_error": "This sort of defect wasn't checked systematically, but donors' levels deeper than 0.1 eV were 0.4 eV from measured ones on average, and anion vacancies' 0.6 eV; formation energies were 0.5 eV off for Schottky and Frenkel pairs, nearly all in halides, and a like calculation of neutral oxygen vacancies was 0.8 eV off."}, "notes": ["Charges from +2 to −2 were calculated, in a supercell of 54 atoms whose images lie 9.9 Å apart. There, at one mean-value k-point, away from Γ, VASP relaxed 21 defect structures with PBEsol, and then, with r²SCAN, the best at each charge that the defect held. A relaxation stops, often at its first step in the second functional, once it is predicted to gain under 4 meV more in the first or 8 meV in the second, and that gain is counted. One that runs out of steps may have up to 50 meV left. The size correction (after Kumagai and Oba) uses a static permittivity of 16 to 39 by axis.", "O₂ is taken as no richer than at 1000 K and 1 bar, and all else is at 0 K.", "An electron that might trap itself beside it wasn't sought. Only the nearest neighbours are listed, so longer bonds may be left out. HSE06 often makes so wide a gap too narrow, by a few tenths of an eV or, in the widest, by over 2 eV, so levels may lie further from one edge or both than is given, and one just inside the true gap may be missed. The edges' error also passes into the formation energies of charged states, and of those with a shallow or localised carrier.", "The remaining notes are on the crystal's structure and ground state.", "The gap of an oxide of Zn, Cd, In or tetravalent Sn in r²SCAN is often half the real one."], "caution": "Some of these results are doubtful; see the notes after them.", "structure": {"cell": {"a": 3.531, "b": 4.31, "c": 10.47}, "sites": [["Ba", "2a", 0, 0, 0], ["Zn", "4i", 0, 0, 0.3111], ["O", "2c", 0.5, 0.5, 0], ["O", "4j", 0.5, 0, 0.2146]], "relaxed_in": "r²SCAN", "starting_structure": "a calculated one from the Alexandria database"}, "values": {"host_band_gap_eV": 3.15, "stable_charges": [0, -2], "further_charges_may_be_stable": true, "transition_levels": [{"charges": "0/-2", "above_valence_band_eV": 2.76, "below_conduction_band_eV": 0.39}], "formation_energy_with_fermi_level_at_valence_band_top_eV": {"0": 1.93, "-1": 4.69, "-2": 7.44}, "formation_energy_with_fermi_level_in_mid_gap_eV": 1.93, "growth_for_these_energies": {"favours_the_defect": "most", "chemical_potentials_from_elements_at_0_K_eV": {"Zn": -0.04, "Ba": -2.54}, "in_equilibrium_with": ["the phases into which the crystal would decompose, in its place", "solid ZnO from the Materials Project", "solid BaZnO₂ from the Materials Project"]}, "capture_of_a_carrier": {"charge_before": -2, "captures": "hole", "zero_phonon_line_eV": 2.75, "relaxation_energy_eV": 1.43, "mean_phonon_energy_meV": 24, "huang_rhys_factor": 60.6, "classical_barrier_to_nonradiative_capture_eV": 0.31, "emission_peak_if_radiative_eV": 1.33, "emission_width_at_300_K_eV": 0.66}}, "ground_state": {"method": "r²SCAN", "program": "our DFT code", "energy_above_hull_meV_per_atom": 23, "magnetic_order": "none"}, "notes_on_the_results": {"notes": ["Aligned by the mean electrostatic potential, HSE06's valence-band top lies 0.84 eV below r²SCAN's, and its conduction-band bottom 0.24 eV above r²SCAN's, whose gap is 2.07 eV with the supercell's settings. Unless it is said below, a deep level stays put while those edges move, so its depth changes by that edge's shift.", "The level (0/−2) takes more than one electron at once, but there the charge −1 lies 0.00 eV higher, so near that a negative U isn't shown.", "At a charge of 0, it has 4 O at 1.94 to 2.83 Å and 1 Zn at 2.93 Å, where Ba had 8 O at 2.79 to 2.86 Å and 2 Zn at 3.26 Å (of which 1 Zn is now 3.77 Å away and 4 O are now 3.31 to 3.75 Å away), and lies 1.0 Å off the site. At a charge of −2, it has 8 O at 2.94 to 3.03 Å, 10 Zn at 3.17 to 3.38 Å and 2 Ba at 3.45 Å, where Ba had 8 O at 2.79 to 2.86 Å, 10 Zn at 3.26 to 3.42 Å and 2 Ba at 3.53 Å. At a charge of +1 the defect has the localised hole. 31% of its orbital is on one O, with 12% on one Zn and 20% in all on two more O nearby. The first O's 4 bonds to Zn, of 2.06 to 2.21 Å, change by between −0.04 and +0.10 Å, and its 2 bonds to Ba, of 2.86 Å, lengthen by between 0.07 and 0.10 Å. Farther out, two O at 2.86 Å move most, by 0.14 Å inwards.", "At a charge of +2 it or the atoms near it can rearrange, but the best such structure that was found misses being stable by 0.47 eV where it comes nearest: it has 5 O at 1.93 to 2.90 Å and 2 Zn at 3.30 to 3.35 Å, where Ba had 8 O at 2.79 to 2.86 Å and 2 Zn at 3.26 Å (of which 3 O are now 3.14 to 3.65 Å away), and lies 0.8 Å off the site, and one O atom has moved 1.7 Å towards the defect's site, and two O have formed a bond of 1.56 Å.", "These energies put the crystal 23 meV per atom above its competing phases of other formulas, which is within the functional's error, so it is taken as level with them, which narrows the chemical potentials' range or fixes them.", "At a charge of −2 the defect can capture a hole from the valence-band top, which frees 2.75 eV. The atoms then move, by 7.1 amu^½ Å in mass-weighted distance, and give 1.43 eV to phonons, so the emission peaks at 1.33 eV. Of that relaxation, 0.39 eV is the correction for the cell's size, mostly for the ions' polarisation beyond it. The motion and its forces are only those within the cell. By the forces that set off that motion, the phonons' mean energy is 24 meV, and so the Huang–Rhys factor is 61. That makes the band 0.43 eV wide at half its height in the cold, and 0.66 eV at 300 K. The two states' parabolas cross 0.31 eV up, which is the classical barrier to capture without light. Any error in HSE06's gap passes into these energies. This capture is at the level (−1/−2), 2.75 eV above the valence-band top and 0.40 eV below the conduction-band bottom. That isn't among the levels above, since the state at a charge of −1 misses being stable by 0.00 eV where it comes nearest. In that state, with one unpaired electron and 47% of the atoms' spin on one Zn, it has 2 O at 2.04 Å and 2 Zn at 3.28 Å, where Ba had 8 O at 2.79 to 2.86 Å and 2 Zn at 3.26 Å (of which 6 O are now 3.08 to 3.62 Å away), and lies 0.8 Å off the site. Stiff modes rule the phonons' mean energy, so the Huang–Rhys factor is a lower bound. In our tests in GaN, this method's emission peaks were 0.15 to 0.9 eV too low.", "At a charge of +1 no opposite charge draws the hole, and the perfect crystal may trap one about as deeply, as it did in about half of our other such cases. So that charge's energy and levels aren't settled. Whether a charge more positive than 0 is stable isn't known, since that turns on an energy that this method can't give.", "These numbers aren't settled, and are only for information. With the Fermi level at the valence-band top, the formation energy came out at 2.28 eV at a charge of +2 and 1.80 eV at +1. A localised carrier's energy is from an orbital of the distorted cell without it, and moves with its band edge from r²SCAN to HSE06. Counted from the valence-band top, the runs put the level (+1/0) at 0.12 eV."]}, "run_times": {"this_property": ["Our DFT code, r²SCAN single point (6 atoms, 128 k-points): 3 s on 4 vCPUs (AMD EPYC 9R14).", "Our DFT code, HSE06 single point (6 atoms, 128 k-points): 16 s on 16 vCPUs (AMD EPYC).", "Our DFT code, r²SCAN single point with band energies (6 atoms, 243 k-points, bands at 4 k-points): 7 s on 4 vCPUs (Intel Xeon).", "Our DFT code, r²SCAN DFPT Γ-point phonons, permittivity and Born charges with their ground state (6 atoms, 200 k-points, further k-points of its own for the field's response): 15 s on 16 vCPUs (AMD EPYC).", "pydefect, finite-size charge corrections, 26 runs: 2 to 3 s each on 4 vCPUs (AMD EPYC), summing to 56 s.", "Its runs, timed or not, include those on the perfect crystal, and any on an element, but not those behind its hull of competing phases."]}}